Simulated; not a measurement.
{"formula": "KTlCo2Cl6", "space_group": "C2/c", "property": "Bader charges", "method": {"name": "r²SCAN+U+rVV10 (U = 2.3 eV on Co), with Bader's analysis of the density", "program": "our DFT code", "known_error": "In our tests on over 100 crystals, our DFT code's and VASP's mean charges of an element differed by 0.01 e in the median, and by about 0.3 e at most, in perchlorates, where our DFT code's match a calculation with all the electrons."}, "notes": ["A Bader charge is not an oxidation state: in a salt it's usually smaller, and in an alloy it also counts how the atoms share the space.", "Our own script averages the atoms' charges, and gives any maximum of the density on a bond between two like atoms of a non-metal or metalloid to those atoms.", "The values leave out spin–orbit coupling.", "The remaining notes are on the crystal's structure and ground state.", "In our tests on five chlorides and bromides, the gap in r²SCAN with a U was up to 1.5 eV too narrow.", "r²SCAN+U+rVV10 can choose the wrong magnetic order, or give one to a crystal that really has none."], "caution": "The crystal's structure or ground state is in some doubt; see the notes after the results.", "values": {"mean_charges_e": {"K": 0.85, "Tl": 0.77, "Co": 1.24, "Cl": -0.68}, "mean_basin_volumes_Å3": {"K": 20.0, "Tl": 32.3, "Co": 13.1, "Cl": 33.7}}, "structure": {"cell": {"a": 13.836, "b": 11.799, "c": 7.191, "beta": 104.99}, "sites": [["K", "4e", 0, 0.1045, 0.25], ["Tl", "4e", 0, 0.6847, 0.25], ["Co", "8f", 0.2146, 0.4119, 0.243], ["Cl", "8f", 0.1176, 0.0974, 0.6655], ["Cl", "8f", 0.1546, 0.2418, 0.1348], ["Cl", "8f", 0.1472, 0.4574, 0.5005]], "relaxed_in": "r²SCAN+U+rVV10 (U = 2.3 eV on Co)", "starting_structure": "a calculated one from the Alexandria database"}, "ground_state": {"method": "r²SCAN+U+rVV10", "program": "our DFT code", "energy_above_hull_meV_per_atom": 65, "magnetic_order": "antiferromagnetic"}, "notes_on_the_results": {"notes": ["The remaining notes are on the crystal's structure and ground state.", "The crystal's relaxation moved far from the starting structure."]}, "run_times": {"this_property": ["Our DFT code, r²SCAN+U+rVV10 single point with Bader charges (20 atoms, 75 k-points, spin-polarised): 2.0 min on 16 vCPUs (Intel Xeon)."]}}